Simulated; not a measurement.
{"formula": "KUGeO5", "space_group": "C2/c", "property": "orbital make-up of the electronic states", "method": {"name": "r²SCAN+U (U = 1 eV on uranium), with Löwdin's projections of the states", "program": "dft", "known_error": "We haven't tested it with a U on an f shell, and without a U another choice of orbitals often changes a share by 10 to 60% of itself, and typically moves a centre by 0.1 eV, or by 0.3 for an early metal's d and 0.7 for a metal's p."}, "notes": ["The DFT code projects the states on free atoms' orbitals, made orthogonal by Löwdin's method, and our own script averages over energy, so counts and shares are approximate.", "A shell's centre is the mean energy of the middle 80% of its filled states, over all its element's atoms, and its marks are the means around their 10% and 90% points. Its count includes its share of the bonds, so a formally empty shell has one too.", "What a shell has below the lowest energy that is counted, as in the 2s bands of N, O and F, is left out, so its count can be short.", "Energies are from the valence-band top, and states are counted down to −12 eV, or −17 for K 3p and Ge 4s. A shell may have gaps between its marks, so its centre is a mean and needn't be a level. Weight in a distant band can pull a mark far out, and the centre too.", "The U lowers the filled states of the shell that it acts on and raises the empty ones, so these figures depend on its size.", "In reality the 5f states of U are much changed by spin–orbit coupling and by correlation, which are left out, so their figures are only a rough guide.", "The shares of the highest filled and the lowest empty state are means over any states that are degenerate with them. Those within 0.3 eV can differ, since a flatter band nearby can outweigh that state.", "The rest of the states lies in shells that aren't named, such as most elements' outer s, or in no orbital, as between the atoms. Most metals' empty p shells aren't projected on, so their neighbours' counts and shares take in part of that weight.", "The d shell of U is wide enough to take in part of the neighbours' states, so its weight in the filled states can be too high.", "The remaining notes are on the crystal's structure and ground state.", "The ground state's moments on uranium are the spins alone, without the orbital moments that spin–orbit coupling brings. The real moments on uranium, and their order, may be quite different, or they may vanish.", "In our tests on UO₂, CeO₂ and CeF₃, the gap in r²SCAN+U was about 1 to 3 eV too narrow (against the measured gaps in Chen and Kaltsoyannis, J. Phys. Chem. C 126, 11426, 2022; Lukens et al., Chemical Science, 2023; and Itoh et al., Journal of Luminescence, 2009).", "With spin–orbit coupling a gap in r²SCAN+U is usually too narrow, so it needn't be nearer the real one than the gap without.", "r²SCAN+U can choose the wrong magnetic order, or give one to a crystal that really has none."], "caution": "The crystal's structure or ground state is in some doubt; see the notes after the results.", "values": {"filled_shells": {"K 3p": {"electrons_per_atom": 6.0, "centre_eV": -11.85, "lower_mark_eV": -11.9, "upper_mark_eV": -11.8}, "U 6d": {"electrons_per_atom": 1.6, "centre_eV": -3.83, "lower_mark_eV": -5.9, "upper_mark_eV": -2.5}, "U 5f": {"electrons_per_atom": 2.5, "centre_eV": -1.5, "lower_mark_eV": -3.8, "upper_mark_eV": 0.0}, "Ge 4s": {"electrons_per_atom": 0.6, "centre_eV": -7.77, "lower_mark_eV": -14.0, "upper_mark_eV": -6.7}, "Ge 4p": {"electrons_per_atom": 0.9, "centre_eV": -4.5, "lower_mark_eV": -5.2, "upper_mark_eV": -3.0}, "O 2p": {"electrons_per_atom": 4.8, "centre_eV": -2.81, "lower_mark_eV": -5.2, "upper_mark_eV": -1.5}}, "shares_within_0.3_eV_of_the_valence_band_top_percent": {"U 5f": 99}, "shares_within_0.3_eV_of_the_conduction_band_bottom_percent": {"U 5f": 88, "O 2p": 4, "Ge 4s": 2, "Ge 4p": 1, "U 6d": 1, "the rest": 4}, "shares_of_the_highest_filled_state_percent": {"U 5f": 99, "O 2p": 1}, "shares_of_the_lowest_empty_state_percent": {"U 5f": 87, "Ge 4s": 4, "O 2p": 3, "Ge 4p": 1, "the rest": 5}}, "structure": {"cell": {"a": 7.327, "b": 9.648, "c": 7.947, "beta": 114.98}, "sites": [["K", "4e", 0, 0.3342, 0.25], ["U", "4a", 0, 0, 0], ["Ge", "4e", 0, 0.6861, 0.25], ["O", "4e", 0, 0.0663, 0.25], ["O", "8f", 0.089, 0.2079, 0.6196], ["O", "8f", 0.1913, 0.4249, 0.898]], "relaxed_in": "r²SCAN+U (U = 1 eV on uranium)", "starting_structure": "a calculated one from the Alexandria database"}, "ground_state": {"method": "r²SCAN+U", "program": "dft", "energy_above_hull_meV_per_atom": 5, "magnetic_order": "antiferromagnetic"}, "notes_on_the_results": {"notes": ["The highest energy at which K 3p holds most of the states is −11.73 eV, and the next band begins 3.75 eV above that.", "The remaining notes are on the crystal's structure and ground state.", "The electrons with a U may settle in several states, and this is the lowest that a search found in this cell."]}, "run_times": {"this_property": ["r²SCAN+U single point with density of states (16 atoms, 100 k-points, 800-point k-mesh for the density of states, spin-polarised): 78 s on 16 vCPUs (AMD EPYC)."]}}